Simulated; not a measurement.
{"material": "amorphous Si₅₆Ge₂₃Na₂₁ oxide", "family": "silicate glasses and oxynitrides", "design": {"base": "Si", "second": "Ge", "second_percent": 23, "third": "Na", "third_percent": 21, "fourth": null, "fourth_percent": 0, "nitrogen": 0}, "nominal_atomic_percent": {"Ge": 8.57, "Na": 7.82, "O": 62.76, "Si": 20.86}, "method": "One cell of this glass, which learned potentials quenched from the melt and DFT then relaxed. One cell's values scatter about the glass's. Springs kept the hot anions from pairing. So fast a quench leaves more disorder than a real glass has, and the composition may really crystallise or unmix. VASP then calculated the cells in r²SCAN+rVV10 at one k-point, without spin. A learned potential proposes how the ions follow a strain or a field, and directions in which it slides are pinned. That can leave one cell's modulus a fifth too high. The moduli are Voigt's averages, an upper bound. Neighbours are counted within 1.32 times the cation's usual distance to its three nearest anions, and their means are over the cations. The mean bond length averages each kind of bond's median. The formation energy is from the elements' crystals and molecules, with no correction. The electrons' responses are plain r²SCAN's. The spectrum is of independent electrons on a finer mesh, with the empty bands raised by HSE06's shift. Tauc's line is fitted where α is 30,000 to 200,000 per cm, and no gap is given where it ends well below the cells' lowest transitions. The index is at 633 nm, from ε∞ in a finite field, with that spectrum's dispersion.", "check_against_measurements": {"summary": "Against measurements on dense films and bulk glasses of oxides and oxynitrides, this method's mean error, and its root-mean-square error in a change, were: density 1% low and 5% (45 cases); Young's modulus 18% low and 21% (29 cases); index 1% high and 3% (34 cases); dielectric constant κ 3% low and 37% (76 cases); Tauc gap 13% low and 23% (31 cases, and 1 with no value). Over amorphous materials of all sorts, they were 1% high and 2% for 50 bond lengths, and 1% high and 13% for 53 coordination numbers. No formation energy or thermal conductivity was compared.", "properties": {"density": {"bar": "met", "least_change_taken_as_resolved": "12%"}, "Young's modulus": {"bar": "missed, with an error in a change of 21% (23% among films), against a bar of 11% and 64% for predicting no change", "least_change_taken_as_resolved": "26%"}, "refractive index": {"bar": "missed, with an error in a change of 4.1% among films, against a bar of 3.5% and 19% for predicting no change", "least_change_taken_as_resolved": "7%"}, "dielectric constant κ": {"bar": "missed, with an error in a change of 37% (45% among films), against a bar of 15% and 90% for predicting no change", "least_change_taken_as_resolved": "45%"}, "Tauc gap": {"bar": "missed, with an error in a change of 23%, against a bar of 9% and 39% for predicting no change", "least_change_taken_as_resolved": "26%"}, "mean bond length": {"bar": "missed, with an error in a change of 2.7% among films, against a bar of 2% and 22% for predicting no change", "least_change_taken_as_resolved": "4%"}, "mean coordination number": {"bar": "missed, with an error in a change of 13% (15% among films), against a bar of 10% and 69% for predicting no change", "least_change_taken_as_resolved": "17%"}}}, "atoms_in_the_cell": {"Ge": 9, "Na": 8, "O": 64, "Si": 21}, "density_g_per_cm3": 2.851, "youngs_modulus_gpa": 48.355, "mean_coordination": 4.316, "mean_bond_length_angstrom": 1.87, "formation_energy_ev_per_atom": -2.541, "static_dielectric_constant": 5.744, "refractive_index": 1.544, "tauc_gap_ev": 5.612, "bulk_modulus_gpa": 29.872, "shear_modulus_gpa": 19.653, "electronic_dielectric_constant": 2.349, "hse06_gap_between_levels_at_gamma_ev": 4.496, "failures": [], "structure_from_the_learned_potential": {"cubic_cell_side_angstrom": 11.364, "positions_angstrom": {"Ge": [[11.013, 6.365, 11.106], [7.294, 6.694, 6.99], [6.847, 8.575, 2.866], [1.811, 10.183, 2.503], [1.659, 2.731, 3.298], [2.337, 8.707, 7.025], [9.892, 7.463, 8.412], [5.649, 5.152, 11.275], [2.039, 1.413, 0.686]], "Na": [[9.617, 1.227, 6.162], [5.406, 1.207, 8.838], [2.651, 2.91, 7.323], [2.007, 4.665, 10.27], [9.642, 3.711, 0.45], [7.431, 3.308, 5.913], [10.339, 4.281, 8.294], [2.583, 8.787, 10.474]], "O": [[5.4, 10.511, 8.22], [0.34, 10.261, 3.615], [8.462, 8.079, 3.19], [9.234, 2.926, 4.766], [6.217, 6.289, 9.993], [9.248, 2.038, 2.238], [8.647, 2.788, 7.694], [10.496, 4.234, 2.673], [4.454, 8.185, 9.205], [10.083, 2.06, 9.761], [11.344, 10.947, 6.143], [2.448, 0.641, 6.13], [7.434, 1.994, 10.045], [8.018, 11.193, 1.388], [1.171, 1.573, 10.542], [3.756, 5.775, 3.799], [5.1, 0.129, 2.372], [5.081, 3.158, 7.804], [4.366, 5.831, 8.044], [5.735, 10.836, 11.309], [5.603, 7.453, 3.261], [10.194, 6.436, 1.308], [10.053, 8.869, 5.178], [6.811, 2.09, 1.232], [1.363, 4.679, 8.003], [5.394, 5.421, 1.639], [6.85, 8.861, 1.144], [6.503, 9.897, 3.957], [6.411, 5.223, 6.613], [3.696, 1.066, 0.27], [3.898, 4.402, 5.94], [11.012, 4.814, 10.445], [6.404, 8.101, 7.414], [10.406, 7.635, 10.072], [0.117, 2.045, 3.683], [4.009, 8.797, 6.665], [7.169, 1.042, 3.628], [2.972, 1.7, 3.774], [10.999, 6.612, 7.327], [8.514, 6.404, 8.225], [8.196, 9.98, 10.444], [3.306, 10.016, 1.155], [8.211, 6.993, 5.547], [3.936, 5.835, 10.658], [1.794, 4.087, 4.361], [1.874, 2.95, 1.548], [1.199, 0.231, 1.619], [9.487, 9.162, 8.177], [7.428, 4.372, 0.063], [2.922, 10.439, 3.888], [1.319, 8.775, 5.614], [1.928, 6.165, 5.843], [1.836, 10.16, 7.946], [0.658, 1.161, 8.082], [3.41, 7.171, 1.699], [1.353, 6.876, 0.045], [5.238, 3.417, 10.874], [4.893, 0.425, 4.969], [8.662, 0.276, 8.452], [10.726, 10.903, 9.818], [10.322, 6.508, 4.016], [1.096, 6.052, 2.532], [1.244, 8.629, 1.932], [1.924, 7.403, 8.119]], "Si": [[8.635, 1.854, 8.94], [6.75, 2.919, 11.215], [5.902, 0.01, 3.761], [5.133, 9.027, 7.888], [1.813, 7.174, 1.594], [1.244, 0.023, 7.067], [4.56, 6.435, 2.57], [4.972, 4.59, 7.182], [11.344, 1.038, 9.602], [10.059, 2.841, 3.457], [7.211, 10.227, 0.344], [4.454, 11.128, 0.938], [7.837, 1.255, 2.145], [1.232, 6.102, 7.343], [9.258, 7.623, 4.516], [9.251, 10.349, 9.265], [10.848, 5.817, 2.668], [0.085, 9.678, 5.061], [2.853, 5.157, 4.965], [4.7, 6.59, 9.435], [3.28, 0.419, 4.705]]}}, "structure_relaxed_by_dft": {"cubic_cell_side_angstrom": 11.26, "positions_angstrom": {"Ge": [[10.935, 6.252, 10.995], [7.215, 6.583, 7.075], [6.808, 8.472, 2.901], [1.73, 10.087, 2.393], [1.701, 2.72, 3.247], [2.307, 8.66, 6.935], [9.866, 7.393, 8.34], [5.651, 5.193, 11.156], [2.045, 1.437, 0.634]], "Na": [[9.283, 1.067, 6.076], [5.193, 1.199, 8.975], [2.541, 2.832, 7.231], [2.058, 4.563, 10.144], [9.558, 3.658, 0.443], [7.407, 3.418, 5.723], [10.203, 4.238, 8.118], [2.292, 8.752, 10.302]], "O": [[5.416, 10.502, 8.103], [0.243, 10.071, 3.485], [8.371, 7.824, 3.191], [9.238, 2.876, 4.745], [6.167, 6.304, 9.82], [9.23, 1.982, 2.213], [8.457, 2.77, 7.578], [10.538, 4.122, 2.638], [4.359, 8.227, 9.139], [9.937, 2.081, 9.657], [11.166, 10.852, 6.013], [2.365, 0.679, 5.996], [7.298, 1.962, 9.957], [7.958, 11.074, 1.384], [1.199, 1.631, 10.367], [3.788, 5.581, 3.717], [5.114, 0.042, 2.351], [4.775, 3.157, 7.996], [4.224, 5.871, 7.983], [5.707, 10.713, 11.173], [5.491, 7.467, 3.382], [10.131, 6.324, 1.318], [9.913, 8.715, 5.157], [6.785, 2.118, 1.254], [1.361, 4.631, 7.913], [5.517, 5.55, 1.621], [6.792, 8.743, 1.172], [6.602, 9.827, 3.986], [6.333, 5.094, 6.767], [3.719, 1.086, 0.254], [3.901, 4.319, 5.918], [10.87, 4.727, 10.277], [6.349, 8.032, 7.403], [10.449, 7.598, 9.978], [0.208, 1.931, 3.648], [3.982, 8.767, 6.583], [7.126, 1.07, 3.628], [3.056, 1.711, 3.654], [10.904, 6.548, 7.186], [8.485, 6.317, 8.265], [8.163, 9.83, 10.354], [3.242, 9.944, 1.092], [8.112, 6.784, 5.586], [3.925, 5.866, 10.617], [1.771, 4.026, 4.381], [1.894, 2.983, 1.496], [1.142, 0.267, 1.529], [9.449, 9.082, 8.075], [7.407, 4.373, 0.0], [2.828, 10.351, 3.795], [1.296, 8.701, 5.519], [1.996, 6.149, 5.787], [1.776, 10.12, 7.841], [0.585, 1.213, 7.937], [3.404, 7.169, 1.749], [1.406, 6.647, 0.036], [5.161, 3.453, 10.875], [4.843, 0.368, 4.94], [8.575, 0.268, 8.359], [10.655, 10.837, 9.732], [10.228, 6.317, 4.057], [1.136, 6.051, 2.592], [1.186, 8.57, 1.681], [1.869, 7.383, 8.063]], "Si": [[8.486, 1.849, 8.834], [6.679, 2.93, 11.127], [5.893, 11.253, 3.761], [5.094, 9.018, 7.816], [1.821, 7.102, 1.553], [1.164, 0.062, 6.933], [4.562, 6.418, 2.584], [4.836, 4.538, 7.26], [11.223, 1.093, 9.478], [10.061, 2.75, 3.435], [7.167, 10.092, 0.345], [4.435, 11.006, 0.913], [7.798, 1.24, 2.138], [1.244, 6.058, 7.261], [9.151, 7.423, 4.546], [9.192, 10.253, 9.174], [10.799, 5.722, 2.681], [0.024, 9.555, 4.967], [2.875, 5.082, 4.931], [4.615, 6.633, 9.361], [3.244, 0.417, 4.61]]}}, "run_times": ["melt and quench on the learned potential PET-MAD-S 1.6, 5 runs (99 to 102 atoms): 4,266 to 4,835 s each on 4 vCPUs (Intel Xeon).", "r²SCAN+rVV10 relaxation in VASP, 6 runs (99 to 102 atoms): 678 to 1,622 s each on 16 vCPUs (AMD EPYC, Intel Xeon).", "r²SCAN response to a field in VASP, 4 runs (99 to 102 atoms): 1,003 to 2,376 s each on 16 vCPUs (AMD EPYC, Intel Xeon).", "r²SCAN response to a field in VASP (again, by damped steps, as the Born charges had missed their sum rule), 2 runs (102 atoms): 2,449 to 3,097 s each on 16 vCPUs (AMD EPYC, Intel Xeon).", "r²SCAN+rVV10 force constants in VASP, 4 runs (99 to 102 atoms): 706 to 1,229 s each on 16 vCPUs (AMD EPYC).", "r²SCAN+rVV10 elastic constants in VASP, 6 runs (99 to 102 atoms): 1,488 to 2,322 s each on 16 vCPUs (AMD EPYC, Intel Xeon).", "HSE06 levels in VASP, 4 runs (99 to 102 atoms): 138 to 280 s each on 16 vCPUs (AMD EPYC, Intel Xeon).", "r²SCAN optical spectrum in VASP, 4 runs (99 to 102 atoms): 463 to 884 s each on 16 vCPUs (AMD EPYC, Intel Xeon).", "melt and quench on the learned potential PET-MAD-S 1.6 (with VASP's single points, to correct its pressure) (102 atoms): 7,940 s on 4 vCPUs (AMD EPYC)."]}